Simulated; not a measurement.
{"reaction": "SiI2 → SiI + I", "what": "Loss of I from silicon diiodide as a radical, in the gas", "about": "Each species is calculated as one uncharged molecule in vacuum, in its lowest form found, whatever its form in a real solid, liquid or vapour. Molecules are chosen to fill series, and some have never been made.", "series": ["Loss of I from MI2 as a radical, in the gas", "Loss of X from SiX2 as a radical, in the gas", "Loss of I from SiIₙ as a radical, in the gas"], "method": {"program": "The DFT code, in Gaussian basis sets, with all electrons and scalar relativity (X2C).", "structures": "Shapes, conformers and spins were searched with the learned potential OrbMol-v2. The lowest few of each spin were then relaxed in PBE0-D3(BJ), which also gave the harmonic vibrations. That used x2c-TZVPPall on C and H, and the energies' basis on other atoms.", "energies": "Single points on those structures, each with a search for lower electronic states, in x2c-TZVPPall (quadruple zeta from K on) with added diffuse functions, and with no counterpoise correction. Open shells are unrestricted, and so is a singlet where that lowers it. Each species has the spin that is lowest in ωB97M-V, which is the main method. ωB97M(2) is a double hybrid.", "CCSD(T)": "On restricted Hartree–Fock orbitals, in x2c-TZVPPall, plus MP2's change on going to x2c-QZVPPall with added diffuse functions. Hf to Hg instead have cc-pwCVTZ-PP and cc-pwCVQZ-PP, with core potentials. The valence is correlated, with any shells just under it, and the rest is frozen. It isn't extrapolated to a complete basis.", "thermal_terms": "An ideal gas at 1 bar, of rigid rotors with PBE0-D3(BJ)'s unscaled harmonic vibrations. The entropy of modes under about 100 cm⁻¹ is damped by Grimme's formula. Only one conformer counts, so entropies and free energies of floppy molecules are rough. All the methods share these terms, and the spin–orbit shift.", "charges_and_bond_orders": "Intrinsic charges and spin populations come from the DFT code's own form of intrinsic atomic orbitals, and bond orders are Wiberg–Mayer indices in similar orbitals.", "spin_orbit_coupling": "Its shift is that of self-consistent two-component PBE0, in a triple-zeta basis with spin–orbit core potentials on heavy atoms. A light degenerate radical has its first-order lowering instead, and a free F, Cl or Br atom has its hydride's shift plus that lowering (an atom's from the DFT code's built-in PBE atom)."}, "check_against_measurements": "On 36 measured main-group bond enthalpies (nearly all to H, halogens or alkyls, and none of them to Ga or In), ωB97M-V is off by a mean of 10 kJ/mol (3.1%), and passes the marks that were set beforehand. Its changes between like molecules are 18% off, and 40 of the 40 clear ones have the right sign. The other methods' mean errors are PBE0-D3(BJ) 4.7% on 39, r²SCAN-D4 5.4% on 39, ωB97M(2) 3.3%, CCSD(T) 3.3% on 38. Cases that the two ωB97M functionals were probably fitted to don't count for those.", "check_of_the_search": "Of 139 random reactions that were searched again, with 2.5 times the effort and other random starts, 0 of 263 species and 2 of 32 saddles came out over 4 kJ/mol lower. The largest fall in a barrier was 41 kJ/mol (13%). The reaction enthalpies moved by a mean of 0.1 kJ/mol (0.04%). That leaves out 1 whose repeat hadn't ended.", "products_less_reactants": {"enthalpy_at_298_K_kJ_per_mol": {"ωB97M-V": 265.2, "PBE0-D3(BJ)": 272.4, "r²SCAN-D4": 270.0, "ωB97M(2)": 273.3, "CCSD(T)": 266.1}, "agreement": "The 5 values agree on its sign. They span 8 kJ/mol, or 3% of ωB97M-V's.", "its_parts_kJ_per_mol": {"ωB97M-V electronic energy": 305.9, "spin–orbit shift": -40.4, "PBE0-D3(BJ) zero-point energy": -2.5, "heating to 298 K": 2.2}, "PBE0-D3(BJ)_entropy_at_298_K_J_per_mol_K": 114, "ωB97M-V_Gibbs_energy_at_1_bar_kJ_per_mol": {"298 K": 231, "500 K": 207, "700 K": 183}, "D3(BJ)_dispersion's_part_of_PBE0's_value_kJ_per_mol": 7.8}, "the_broken_bond_in_PBE0-D3(BJ)": {"ligand": "I", "distances_Å": {"Si–I": 2.475}, "bond_order": 1.2, "relaxed_force_constant_N_per_m": 156, "ligand's_intrinsic_charge_e": -0.12, "ligand's_Bader_charge_e": -0.52, "electronic_energy_to_part_the_unrelaxed_fragments_kJ_per_mol": 313, "their_relaxation_afterwards_kJ_per_mol": {"the rest": 0, "the ligand": 0}}, "ceilings_on_the_rate": {"method": "A rough ceiling, as no path was searched: the equilibrium constant, times the rate at which the two products would rejoin if every collision of hard spheres 5 Å across did so, and at most kT/h. A barrier to rejoining, a change of spin or the need to line up makes the real rate lower, perhaps by powers of ten. It's the forward rate alone, in the high-pressure limit, so a small molecule at a reactor's pressure can be far slower, and a surface far faster. The rates aren't checked against measurements, and an error of 10 kJ/mol changes one 8-fold at 300 °C. The methods share their entropies, whose error can be tenfold too, and isn't in the spread.", "200 °C": {"log10_of_the_rate_per_s": {"ωB97M-V": -13.6, "PBE0-D3(BJ)": -14.4, "r²SCAN-D4": -14.1, "ωB97M(2)": -14.5, "CCSD(T)": -13.7}, "spread_across_methods_in_powers_of_ten": 0.9, "in_ωB97M-V": {"set_by": "the products' parting", "ΔH_kJ_per_mol": 266, "log10_of_the_prefactor_of_exp(−ΔH/RT)_per_s": 15.8}}, "300 °C": {"log10_of_the_rate_per_s": {"ωB97M-V": -8.5, "PBE0-D3(BJ)": -9.1, "r²SCAN-D4": -8.9, "ωB97M(2)": -9.2, "CCSD(T)": -8.5}, "spread_across_methods_in_powers_of_ten": 0.7, "in_ωB97M-V": {"set_by": "the products' parting", "ΔH_kJ_per_mol": 266, "log10_of_the_prefactor_of_exp(−ΔH/RT)_per_s": 15.8}}, "400 °C": {"log10_of_the_rate_per_s": {"ωB97M-V": -4.9, "PBE0-D3(BJ)": -5.4, "r²SCAN-D4": -5.2, "ωB97M(2)": -5.5, "CCSD(T)": -4.9}, "spread_across_methods_in_powers_of_ten": 0.6, "in_ωB97M-V": {"set_by": "the products' parting", "ΔH_kJ_per_mol": 267, "log10_of_the_prefactor_of_exp(−ΔH/RT)_per_s": 15.8}}}, "species": [{"species": "SiI2", "name": "silicon diiodide", "formula": "I2Si", "spin": "singlet", "spins_tried": ["singlet", "triplet"], "starts_relaxed": {"by the learned potential": 14, "by DFT, until clearly higher": 6}, "in_PBE0-D3(BJ)": {"bonds_to_the_centre": [{"ligand": "I", "count": 2, "distances_Å": {"Si–I": 2.475}, "bond_order": 1.2, "relaxed_force_constant_N_per_m": 156, "ligand's_intrinsic_charge_e": -0.12}], "angles_degrees": {"I–Si–I": [103]}, "centre's_charge_e": {"intrinsic": 0.24, "Bader": 1.05}, "dipole_moment_D": 0.63, "highest_filled_level_eV": -7.15, "orbital_gap_eV": 3.88, "zero_point_energy_kJ_per_mol": 4.7, "entropy_at_298_K_J_per_mol_K": 320, "strongest_harmonic_infrared_bands_[cm⁻¹,km/mol]": [[347, 164]], "atoms_Å": "Si 0.000 0.000 0.000; I 1.881 -1.596 0.200; I -0.256 0.835 2.316"}}, {"species": "SiI", "name": "silicon monoiodide", "formula": "ISi", "spin": "doublet", "⟨S²⟩_in_ωB97M-V": 0.753, "spins_tried": ["doublet", "quartet"], "starts_relaxed": {"by the learned potential": 18, "by DFT, until clearly higher": 2}, "in_PBE0-D3(BJ)": {"bonds_to_the_centre": [{"ligand": "I", "count": 1, "distances_Å": {"Si–I": 2.445}, "bond_order": 1.38, "relaxed_force_constant_N_per_m": 177, "ligand's_intrinsic_charge_e": -0.08}], "centre's_charge_e": {"intrinsic": 0.08, "Bader": 0.55}, "centre's_intrinsic_spin_population": 0.95, "dipole_moment_D": 0.59, "highest_filled_level_eV": -5.28, "orbital_gap_eV": 2.04, "zero_point_energy_kJ_per_mol": 2.2, "entropy_at_298_K_J_per_mol_K": 253, "strongest_harmonic_infrared_bands_[cm⁻¹,km/mol]": [[361, 52]], "atoms_Å": "Si 0.000 0.000 0.000; I -0.343 1.175 2.116"}}, {"species": "I", "name": "iodine atom", "formula": "I", "smiles": "[I]", "spin": "doublet", "⟨S²⟩_in_ωB97M-V": 0.753}], "run_times": ["search over shapes, conformers and spins, with the learned potential OrbMol-v2, 2 runs (2 to 3 atoms): 8 to 13 s each on 4 vCPUs (AMD EPYC).", "PBE0-D3(BJ) relaxations and vibrations, in the DFT code, 3 runs (1 to 3 atoms): 6 to 183 s each on 4 vCPUs (AMD EPYC).", "single points in four functionals, with PBE0's charges and bond orders, in the DFT code, 3 runs (1 to 3 atoms): 7 to 54 s each on 4 vCPUs (AMD EPYC).", "PBE0 single points without and with spin–orbit coupling, in the DFT code, 3 runs (1 to 3 atoms): 4 to 15 s each on 4 vCPUs (AMD EPYC).", "CCSD(T) in a triple-zeta basis, and MP2 in a quadruple-zeta one, in the DFT code (3 atoms): 8 s on 8 vCPUs (AMD EPYC).", "CCSD(T) in a triple-zeta basis, and MP2 in a quadruple-zeta one, in the DFT code, 2 runs (1 to 2 atoms): 5 to 17 s each on 4 vCPUs (AMD EPYC).", "PBE0-D3(BJ) single points of the two unrelaxed fragments, in the DFT code (2 atoms): 6 s on 4 vCPUs (AMD EPYC)."]}